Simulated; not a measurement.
{"formula": "La6As2SeS3", "space_group": "C2/m", "property": "orbital make-up of the electronic states", "method": {"name": "r²SCAN+rVV10, with Löwdin's projections of the states", "program": "our DFT code", "known_error": "In our tests on 61 crystals, our DFT code and VASP agreed within 0.05 eV on a centre and 1 point on a share nine times in ten, but another choice of orbitals often changes a share by 10 to 60% of itself, and typically moves a centre by 0.1 eV, or by 0.3 for an early metal's d and 0.7 for a metal's p."}, "notes": ["Our DFT code projects the states on free atoms' orbitals, made orthogonal by Löwdin's method, and our own script averages over energy, so counts and shares are approximate.", "A shell's centre is the mean energy of the middle 80% of its filled states, over all its element's atoms, and its marks are the means around their 10% and 90% points. Its count includes its share of the bonds, so a formally empty shell has one too.", "Energies are from the Fermi level, and states are counted down to −12 eV, or −17 for La 5d, As 4s, As 4p, Se 4p and S 3p. A shell may have gaps between its marks, so its centre is a mean and needn't be a level. Weight in a distant band can pull a mark far out, and the centre too.", "Densities of states are of both spins, and are converged to about 5%, except beside narrow peaks and in dips. Those at the Fermi level are averaged over about 0.1 eV, so beside a steep edge they take in its tail.", "The rest of the states lies in shells that aren't named, such as most elements' outer s, or in no orbital, as between the atoms. Most metals' empty p shells aren't projected on, so their neighbours' counts and shares take in part of that weight.", "The d shell of La is wide enough to take in part of the neighbours' states, so its weight in the filled states and at the Fermi level can be too high.", "The f shell of La is empty in the free atom, so its count is mixed in from other states, and its weight in the filled states and at the Fermi level depends much on the projection.", "These states are calculated without spin–orbit coupling, which would split Se 4p."], "values": {"filled_shells": {"La 5d": {"electrons_per_atom": 2.0, "centre_eV": null, "lower_mark_eV": null, "upper_mark_eV": -0.4}, "La 4f": {"electrons_per_atom": 0.2, "centre_eV": -2.41, "lower_mark_eV": -4.8, "upper_mark_eV": -0.2}, "As 4s": {"electrons_per_atom": 1.4, "centre_eV": -10.58, "lower_mark_eV": -10.7, "upper_mark_eV": -10.5}, "As 4p": {"electrons_per_atom": 3.7, "centre_eV": -2.62, "lower_mark_eV": -3.3, "upper_mark_eV": -2.3}, "Se 4p": {"electrons_per_atom": 4.5, "centre_eV": -4.28, "lower_mark_eV": -5.2, "upper_mark_eV": -3.7}, "S 3p": {"electrons_per_atom": 4.5, "centre_eV": -4.6, "lower_mark_eV": -5.2, "upper_mark_eV": -3.7}}, "states_at_the_fermi_level_per_eV_per_atom": 0.41, "mean_states_per_eV_per_atom_in_ranges_from_the_fermi_level": {"−1.5 to 0 eV": 0.22, "−0.3 to 0 eV": 0.37, "0 to 0.3 eV": 0.5, "0 to 1.5 eV": 0.83}, "shares_at_the_fermi_level_percent": {"La 5d": 72, "La 4f": 16, "As 4p": 4, "S 3p": 3, "Se 4p": 1, "the rest": 5}, "states_at_the_fermi_level_per_eV_per_atom_of_its_element": {"La 5d": 0.59, "La 4f": 0.13, "As 4s": 0.001, "As 4p": 0.088, "Se 4p": 0.054, "S 3p": 0.047}}, "structure": {"cell": {"a": 18.486, "b": 4.258, "c": 8.477, "beta": 103.01}, "sites": [["La", "4i", 0.1663, 0, 0.585], ["La", "4i", 0.1697, 0, 0.0827], ["La", "4i", 0.4991, 0, 0.2587], ["As", "4i", 0.3343, 0, 0.6686], ["Se", "2a", 0, 0, 0], ["S", "2c", 0, 0, 0.5], ["S", "4i", 0.3338, 0, 0.1661]], "relaxed_in": "r²SCAN+rVV10", "starting_structure": "a calculated one from the Alexandria database"}, "ground_state": {"method": "r²SCAN+rVV10", "program": "our DFT code", "energy_above_hull_meV_per_atom": 7, "magnetic_order": "none"}, "notes_on_the_results": {"notes": ["Part of La 5d lies far down, among the s bands, which pull its lower mark down to −9.1 eV, and can pull its centre too, which comes out at −3.27 eV, so neither is given as a value.", "Within 1.5 eV of the Fermi level the density of states, per eV and atom and averaged over about 0.1 eV, is highest (2.26) at the upper end of that range. Within 1.5 eV of the Fermi level it is lowest (0.019) at the lower end of that range."]}, "run_times": {"this_property": ["Our DFT code, r²SCAN+rVV10 single point with density of states (12 atoms, 405 k-points, 2,048-point k-mesh for the density of states): 2.0 min on 16 vCPUs (AMD EPYC)."]}}